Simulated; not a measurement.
{"step": "CH2C(O)CHCCH* → CH2C(O)CHCC* + H*", "face": "NiAl(100)", "about": "Part of a network of reactions for the thermal atomic layer deposition of NiAl on itself. The slab was cut from the crystal at rev-vdW-DF2's lattice (a = 2.881 Å), and is 8.6 Å thick, with its lowest 57% of atoms held and Al outermost. In rev-vdW-DF2 its surface energy is 26% above that of the lowest face that was tried, (110), at chemical potentials midway between those of the film's equilibria with its two neighbouring solids. In rev-vdW-DF2's tests of this slab with Cl, CO and an adatom, a finer k-mesh than the energies' moved an energy of adsorption by up to 0.02 eV (1.4%), a wider cell (where the site was the same) by 0.007 eV (0.4%), and more held layers by 0.03 eV (1.9%), where the percentages are of those energies' mean size.", "method": "Plane-wave PAW DFT in our DFT code. rev-vdW-DF2 made the structures and vibrations, from starts that learned potentials proposed, and r²SCAN+rVV10, optB88-vdW and RPBE are single points on those structures. optB88-vdW is close kin to rev-vdW-DF2, so their agreement shows little, and RPBE has no dispersion, so it binds large fragments too weakly. A star marks what is adsorbed. Each fragment is alone in its cell on a clean face, where a film that grows is crowded and rough. Energies are electronic, with no zero-point energy unless they say so. The slab is Al48Ni36, with its lowest 48 atoms held, in a cell of 1.00 nm² by 25 Å, with a dipole correction. Its k-mesh is 2×2 shifted for structures and 3×3 shifted for energies, which are extrapolated from a Gaussian smearing of 0.2 eV. Each energy had a search for lower electronic states. rev-vdW-DF2's also tested for a magnet, and the other methods have spin only where it found one. Wavenumbers are with the slab held still, so by the reduced mass the stretch of a bond to one of its atoms is too low, by up to about half where that atom is much the lighter. Reactants and products are each at their lowest found, and apart, from runs that aren't among those timed here. Atoms count as bonded within 1.22 times the sum of their covalent radii plus 0.1 Å, and hollows of different stacking aren't told apart.", "search": "The learned potential PET-MAD began 18 scans and 40 guesses with the bonds half made, and refined the lowest, which it also tried at 24 other places. Another learned potential climbed from 32 copies of the lowest tops. DFT tried 2 of the lowest paths, and a lower one may exist. Moves between sites and conformers are taken to be faster than the step. One calculator jumped between all these structures, which is the likely cause of any warning on its trajectory's energy.", "known_errors": ["Against 15 barriers of small molecules on Ru, Rh, Ir and NiAl, derived from measurements (three are those of functionals that match molecular beams, one of them RPBE), the mean absolute error was 0.41 eV (46% of the mean size) in rev-vdW-DF2, 0.50 (55%) in r²SCAN+rVV10, 0.35 (39%) in optB88-vdW and 0.16 (18%) in RPBE. On average rev-vdW-DF2 put the 7 from the gas 0.56 eV (77%) too low, the 5 splittings on the surface 0.29 eV (31%) too low and the 3 recombinations 0.28 eV (22%) too high. In rev-vdW-DF2, 29 differences between them of over 0.2 eV (0.87 on average) were 58% off, and 86% had the right sign. So rev-vdW-DF2 missed our pass mark (0.2 eV and 25%, with differences under 50% off and 85% right in sign). RPBE met it. Trends between faces are barely tested. No measured case had a halogen, a precursor or a large ligand, or was on Mo or a silicide.", "A random 162 steps were searched again on PET-MAD alone, about three times as hard and from another seed. In rev-vdW-DF2 its top was over 0.1 eV lower (about 14% of a typical barrier) in 24, and that much higher in 11. Only 10 of the lower ones were converged saddles that lead to the products, and those were at most 0.5 eV lower.", "As a test of the program alone, VASP made r²SCAN+rVV10 single points on the same structures for 1099 steps of smaller fragments without spin. Its barriers differed from our DFT code's by a mean 0.004 eV (0.6% of their mean size), and by at most 0.03."], "outcome": "The top is a saddle that was converged on DFT's forces, with a negative curvature along its mode. DFT relaxations from its two sides gave the structures before and after it. Those could stop at 0.05 eV/Å, so either may be a shelf and no true minimum.", "top_above_the_reactants_eV": {"rev-vdW-DF2": 1.32, "r²SCAN+rVV10": 1.32, "optB88-vdW": 1.29, "RPBE": 1.36, "range": "0.07 eV, 5% of their mean size (0.03 eV without RPBE)"}, "reaction_energy_eV": {"rev-vdW-DF2": 0.36, "r²SCAN+rVV10": 0.33, "optB88-vdW": 0.32, "RPBE": 0.48, "range": "0.16 eV, 43% of their mean size (0.04 eV without RPBE)", "signs": "agree"}, "rates": {"about": "By transition-state theory, at kT/h over the highest in free energy of the top and the two sides, with no tunnelling, diffusion or count of equivalent paths. Where two fragments meet, a constant is per site, and is to be multiplied by both coverages. The adsorbate's atoms vibrate harmonically on a rigid slab, with imaginary modes and those under 50 cm⁻¹ raised to that, which understates the entropy of what is loosely bound.", "°C": [200, 300, 400], "forward": {"rev-vdW-DF2_zero_point_change_to_the_top_eV": -0.13, "rev-vdW-DF2_prefactor_over_the_top_at_300_°C_per_s": "1.2e+13", "log10_rate_constant_per_s": {"rev-vdW-DF2": [0.4, 2.7, 4.3], "r²SCAN+rVV10": [0.4, 2.7, 4.3], "optB88-vdW": [0.7, 2.9, 4.5], "RPBE": [-0.1, 2.3, 3.9], "range": [0.8, 0.6, 0.6], "range_without_RPBE": [0.3, 0.2, 0.2]}}, "backward": {"rev-vdW-DF2_zero_point_change_to_the_top_eV": -0.03, "rev-vdW-DF2_prefactor_over_the_top_at_300_°C_per_s": "1.2e+13", "log10_rate_constant_per_s": {"rev-vdW-DF2": [3.2, 5.0, 6.2], "r²SCAN+rVV10": [2.9, 4.7, 6.0], "optB88-vdW": [3.0, 4.8, 6.1], "RPBE": [3.9, 5.5, 6.7], "range": [1.0, 0.8, 0.7], "range_without_RPBE": [0.3, 0.3, 0.2]}}}, "in_rev-vdW-DF2": {"apart": {"CH2C(O)CHCCH*": "C to 2 Al (×2); C to 1 Al (×2); O to 2 Al", "CH2C(O)CHCC*": "C to 2 Al (×2); C to 1 Al (×2); O to 1 Al", "H*": "H to 1 Al"}, "along_the_path": {"before": {"eV_against_the_top_on_the_structures_mesh": -1.36, "parting_C1–H2_Å": 1.1, "bonded": "C to 2 Al (×2); C to 1 Al (×2); O to 2 Al"}, "top": {"eV_against_the_top_on_the_structures_mesh": 0.0, "parting_C1–H2_Å": 1.76, "bonded": "C to 2 Al; H to 1 Al; C to 1 Al (×3); O to 1 Al"}, "after": {"eV_against_the_top_on_the_structures_mesh": -0.48, "parting_C1–H2_Å": 2.99, "bonded": "C to 2 Al; H to 1 Al; C to 1 Al (×3); O to 1 Al"}}, "at_the_top": {"bonds_to_the_slab_Å": {"C1–Al(s)": [1.98, 2.45], "H2–Al(s)": [1.7], "C3–Al(s)": [2.08], "C4–Al(s)": [2.26], "C7–Al(s)": [2.12], "O10–Al(s)": [1.84]}, "own_bonds_Å": {"C1–C3": 1.3, "C3–C4": 1.44, "C4–C6": 1.45, "C6–C7": 1.43, "C6–O10": 1.32}, "bader_charge_e": -3.25, "bader_charges_e": {"C1": -0.72, "C3": -0.57, "C4": -0.35, "C6": 0.65, "C7": -0.5, "O10": -1.35}, "work_function_eV": {"clean": 4.22, "with_it": 4.18}, "largest_move_of_a_slab_atom_Å": 0.17, "wavenumbers_cm-1": "708i 138 156 166 281 308 339 346 393 447 459 516 613 678 719 730 737 881 915 1000 1048 1186 1329 1351 1397 1434 1668 2989 3002 3080", "structure_Å": "C1 0.00 0.00 1.44; H2 1.56 0.79 1.65; C3 -0.95 0.85 1.71; C4 -1.14 2.23 2.06; H5 -0.40 2.72 2.71; C6 -2.48 2.78 2.06; C7 -2.72 4.19 2.15; H8 -3.71 4.47 2.50; H9 -1.90 4.78 2.58; O10 -3.49 1.99 1.74; Al(s) -1.92 0.31 -0.05; Al(s) 0.47 -1.26 -0.01; Al(s) 2.08 1.18 0.08; Al(s) -0.42 2.79 -0.01; Al(s) -2.75 4.49 0.05; Al(s) -4.28 1.98 0.08"}}, "run_times": ["a search for a fragment's poses with the learned potential PET-MAD (94 atoms): 567 s on 16 vCPUs (Intel Xeon).", "a search for a step's saddles with the learned potential PET-MAD (94 atoms): 611 s on 16 vCPUs (AMD EPYC).", "rev-vdW-DF2 search for a saddle and its ends in our DFT code, with the learned potential PET-MAD choosing the steps (94 atoms): 563 s on 16 vCPUs (Intel Xeon).", "rev-vdW-DF2 relaxation of a slab in our DFT code (84 atoms): 53 s on 16 vCPUs (Intel Xeon).", "rev-vdW-DF2 single point on a slab in our DFT code, with a search for lower electronic states, 3 runs (84 to 94 atoms): 25 to 516 s each on 16 vCPUs (AMD EPYC, Intel Xeon).", "r²SCAN+rVV10 single point on a slab in our DFT code, with a search for lower electronic states, 2 runs (84 to 94 atoms): 185 to 214 s each on 16 vCPUs (Intel Xeon).", "optB88-vdW single point on a slab in our DFT code, with a search for lower electronic states, 2 runs (84 to 94 atoms): 37 to 79 s each on 16 vCPUs (AMD EPYC, Intel Xeon).", "RPBE single point on a slab in our DFT code, with a search for lower electronic states, 2 runs (84 to 94 atoms): 41 to 58 s each on 16 vCPUs (Intel Xeon).", "searches for saddles and their ends with a learned potential, and not DFT (94 atoms): 17 s on one shared H100.", "rev-vdW-DF2 force constants of an adsorbate by finite differences in our DFT code, 2 runs (94 atoms): 601 to 695 s each on 16 vCPUs (AMD EPYC, Intel Xeon)."]}